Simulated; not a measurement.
{"formula": "HfZr2C3", "space_group": "C2/m", "property": "surface energy and work function", "of": {"face": "(1 3 1)", "termination": "HfZr2C3, with HfZr2C3 at 2.34 Å beneath it as cut"}, "method": {"name": "r²SCAN on a slab", "program": "dft", "known_error": "In our r²SCAN tests, work functions were 0.2 eV too low on average and up to 0.7 (37 faces of 16 crystals), and five elements' mean surface energies within 21% of measurement; compounds' are untested."}, "notes": ["The surface stress is rough: in our test on one face of a metal, it went from 0.8 to 1.9 N/m with the mesh and the thickness.", "The cut breaks 12.1 Zr–C (2.34 to 2.36 Å) and 6.1 Hf–C (2.33 Å) bonds per nm², for the two new faces together.", "The slab is bare and stoichiometric. A learned potential (PET-OMat) chose its cut and starting positions, from which r²SCAN relaxed it. A reconstruction may have been missed, and no other thickness was tried.", "The values leave out spin–orbit coupling."], "structure": {"cell": {"a": 5.742, "b": 9.943, "c": 5.743, "beta": 109.49}, "sites": [["Hf", "4g", 0, 0.3333, 0], ["Zr", "2a", 0, 0, 0], ["Zr", "2d", 0, 0.5, 0.5], ["Zr", "4h", 0, 0.1666, 0.5], ["C", "4i", 0.2528, 0, 0.7525], ["C", "8j", 0.2499, 0.3323, 0.7526]], "relaxed_in": "r²SCAN", "starting_structure": "a calculated one from the Alexandria database", "slab": {"atoms": 60, "thickness_A": 11.7, "surface_cell": {"a": 7.41, "b": 9.38, "gamma": 108.4}}}, "values": {"surface_energy_J_per_m2": 1.77, "work_function_eV": 4.08, "tensile_surface_stress_averaged_over_directions_N_per_m": 3.0, "outer_atoms_move_out_from_slab_middle_A": {"C": -0.02, "Zr": -0.07, "Hf": -0.11}}, "ground_state": {"method": "r²SCAN", "program": "dft", "energy_above_hull_meV_per_atom": 3, "magnetic_order": "none"}, "run_times": {"this_property": ["The learned potential PET-OMat, first guess at the structure, which DFT may not use (12 atoms): 9 s on 4 vCPUs (Intel Xeon).", "The learned potential PET-OMat, screening and relaxations of candidate slabs, 3 runs (at most 112 atoms): from 27 s (1 face) to 2.8 min (17 faces) on 16 vCPUs, summing to 3.8 min.", "r²SCAN relaxation in a fixed cell, 3 runs (cell with vacuum): from 32 s (36 atoms, 49 k-points, 5 steps) to 68 s (60 atoms, 24 k-points, 4 steps) on 16 vCPUs, summing to 2.6 min.", "r²SCAN single point, 6 runs: from 37 s (12 atoms, 1,400 k-points) to 96 s (60 atoms, 48 k-points, cell with vacuum) on 16 vCPUs, summing to 6.1 min.", "Together these used 3.4 vCPU-hours.", "These runs were for 3 cuts of its faces together."]}}